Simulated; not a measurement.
{"formula": "C8H12O2S", "space_group": "P2_1", "property": "electric field gradients and quadrupole couplings", "method": {"name": "r²SCAN+rVV10", "program": "dft", "known_error": "In our tests on 74 crystals, 83 quadrupole couplings of various elements lay typically 10% from the measured ones, and within 25% four times in five, though small ones can be far off."}, "notes": ["The gradients are for atoms at rest. Vzz is the tensor's principal value of largest size. A coupling is the size of eQVzz/h, for the isotope's tabulated quadrupole moment Q (Stone, IAEA, INDC(NDS)-0833, 2021). A site's number counts its element's sites in the structure's order.", "Our tests had no ²H. Where water or a CH₃, NH₃ or NH₄ group turns, a measured coupling is an average, and can be far smaller.", "The remaining notes are on the crystal's structure and ground state.", "In a crystal of molecules, the gap in r²SCAN+rVV10 was typically 35 to 45% narrower than by G₀W₀ in our tests."], "caution": "Some of these results are doubtful; see the notes after them.", "values": {"sites": {"C1": {"Vzz_1e21_V_per_m2": 0.92, "asymmetry": 0.77}, "C2": {"Vzz_1e21_V_per_m2": -1.09, "asymmetry": 0.87}, "C3": {"Vzz_1e21_V_per_m2": -1.03, "asymmetry": 0.12}, "C4": {"Vzz_1e21_V_per_m2": 3.57, "asymmetry": 0.23}, "C5": {"Vzz_1e21_V_per_m2": -2.06, "asymmetry": 0.02}, "C6": {"Vzz_1e21_V_per_m2": 2.11, "asymmetry": 0.27}, "C7": {"Vzz_1e21_V_per_m2": -1.14, "asymmetry": 0.79}, "C8": {"Vzz_1e21_V_per_m2": 0.84, "asymmetry": 0.94}, "H1": {"Vzz_1e21_V_per_m2": 2.76, "asymmetry": 0.01, "isotope": "2H", "quadrupole_coupling_size_MHz": 0.191, "highest_NQR_line_MHz": 0.143}, "H2": {"Vzz_1e21_V_per_m2": 2.78, "asymmetry": 0.02, "isotope": "2H", "quadrupole_coupling_size_MHz": 0.192, "highest_NQR_line_MHz": 0.145}, "H3": {"Vzz_1e21_V_per_m2": 2.81, "asymmetry": 0.0, "isotope": "2H", "quadrupole_coupling_size_MHz": 0.194, "highest_NQR_line_MHz": 0.145}, "H4": {"Vzz_1e21_V_per_m2": 2.87, "asymmetry": 0.02, "isotope": "2H", "quadrupole_coupling_size_MHz": 0.199, "highest_NQR_line_MHz": 0.15}, "H5": {"Vzz_1e21_V_per_m2": 2.81, "asymmetry": 0.02, "isotope": "2H", "quadrupole_coupling_size_MHz": 0.194, "highest_NQR_line_MHz": 0.147}, "H6": {"Vzz_1e21_V_per_m2": 2.82, "asymmetry": 0.0, "isotope": "2H", "quadrupole_coupling_size_MHz": 0.195, "highest_NQR_line_MHz": 0.146}, "H7": {"Vzz_1e21_V_per_m2": 2.69, "asymmetry": 0.03, "isotope": "2H", "quadrupole_coupling_size_MHz": 0.186, "highest_NQR_line_MHz": 0.141}, "H8": {"Vzz_1e21_V_per_m2": 2.7, "asymmetry": 0.03, "isotope": "2H", "quadrupole_coupling_size_MHz": 0.187, "highest_NQR_line_MHz": 0.141}, "H9": {"Vzz_1e21_V_per_m2": 2.81, "asymmetry": 0.03, "isotope": "2H", "quadrupole_coupling_size_MHz": 0.194, "highest_NQR_line_MHz": 0.147}, "H10": {"Vzz_1e21_V_per_m2": 2.82, "asymmetry": 0.01, "isotope": "2H", "quadrupole_coupling_size_MHz": 0.195, "highest_NQR_line_MHz": 0.147}, "H11": {"Vzz_1e21_V_per_m2": 2.71, "asymmetry": 0.03, "isotope": "2H", "quadrupole_coupling_size_MHz": 0.187, "highest_NQR_line_MHz": 0.142}, "H12": {"Vzz_1e21_V_per_m2": 2.73, "asymmetry": 0.02, "isotope": "2H", "quadrupole_coupling_size_MHz": 0.189, "highest_NQR_line_MHz": 0.143}, "O1": {"Vzz_1e21_V_per_m2": 12.3, "asymmetry": 0.14, "Vzz_axis": "towards a neighbouring S", "isotope": "17O", "quadrupole_coupling_size_MHz": 7.61, "highest_NQR_line_MHz": 2.28}, "O2": {"Vzz_1e21_V_per_m2": 12.3, "asymmetry": 0.12, "Vzz_axis": "towards a neighbouring S", "isotope": "17O", "quadrupole_coupling_size_MHz": 7.59, "highest_NQR_line_MHz": 2.27}, "S": {"Vzz_1e21_V_per_m2": -1.88, "asymmetry": 0.1, "isotope": "33S", "quadrupole_coupling_size_MHz": 3.15, "highest_NQR_line_MHz": 1.58}}}, "structure": {"cell": {"a": 5.954, "b": 8.765, "c": 7.728, "beta": 98.34}, "sites": [["C", "2a", 0.0356, 0, 0.4214], ["C", "2a", 0.1552, 0.1277, 0.3302], ["C", "2a", 0.2194, 0.8713, 0.4494], ["C", "2a", 0.2388, 0.8151, 0.2679], ["C", "2a", 0.3442, 0.9254, 0.1901], ["C", "2a", 0.3358, 0.4357, 0.0347], ["C", "2a", 0.3924, 0.0578, 0.3164], ["C", "2a", 0.4355, 0.9691, 0.4895], ["H", "2a", -0.0033, 0.0366, 0.549], ["H", "2a", 0.0647, 0.1604, 0.2032], ["H", "2a", 0.1212, 0.4604, 0.6564], ["H", "2a", 0.1578, 0.7145, 0.2058], ["H", "2a", 0.1759, 0.23, 0.4116], ["H", "2a", 0.19, 0.7859, 0.5455], ["H", "2a", 0.2644, 0.3312, 0.9733], ["H", "2a", 0.2663, 0.5384, 0.9676], ["H", "2a", 0.3114, 0.4387, 0.1719], ["H", "2a", 0.4095, 0.4011, 0.497], ["H", "2a", 0.4331, 0.043, 0.6031], ["H", "2a", 0.4803, 0.6393, 0.7126], ["O", "2a", 0.2712, 0.0757, 0.8983], ["O", "2a", 0.2772, 0.7928, 0.8864], ["S", "2a", 0.3679, 0.9326, 0.9689]], "relaxed_in": "r²SCAN+rVV10", "starting_structure": "a measured one from the Crystallography Open Database"}, "ground_state": {"method": "r²SCAN+rVV10", "program": "dft", "energy_above_hull_meV_per_atom": 187, "magnetic_order": "none"}, "notes_on_the_results": {"notes": ["By Löwdin's projections, O1's p orbital along the axis of Vzz holds 1.45 electrons, and the two across it 1.77 each on average; O2's p orbital along the axis of Vzz holds 1.45 electrons, and the two across it 1.77 each on average. These counts move charge from anions to cations, so they compare only between sites with like neighbours, and to about 0.03 electron. In our tests such counts followed large changes of a gradient, but not always those of about 10%.", "Where the asymmetry is near 1, Vzz's sign and axis say little.", "The remaining notes are on the crystal's structure and ground state.", "Its volume ends 5% smaller than in the measured structure from which it began. The calculation leaves out thermal and zero-point expansion."]}, "run_times": {"this_property": ["r²SCAN+rVV10 single point with electric field gradients (46 atoms, 112 k-points): 20 s on 16 vCPUs (AMD EPYC).", "r²SCAN+rVV10 single point (46 atoms, 112 k-points): 25 s on 16 vCPUs (AMD EPYC).", "Together these used 12 vCPU-minutes."]}}